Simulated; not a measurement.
{"series": "Responses to fields and strains: Fluorite oxides with 1 Mg on cation sites and 1 anion vacancy, in a cell of 32 formula units, as a (001) film at +1% strain", "what_changes": "the host", "about": "These values are gathered from the members' own records, and the series may have further members that aren't given here. A pair of members is compared in the methods that have both. The methods disagree on it if two put it in opposite orders, each by more than any stated margin, and it's otherwise too close to tell if one is within that margin. Signs are counted likewise. A percentage is null where the mean size is within the margin. Agreement between methods doesn't show that they're right.", "quantities": [{"quantity": "the polar phase's static permittivity normal to the film", "methods_and_checks": ["DFT, for one domain at 0 K, from structures that the learned potential PET-MAD proposed. Each functional has its own relaxations. Against measurements, the static permittivity of stress-free cells in r²SCAN+rVV10 had errors of −31 to +145% (8 values) in HfO2 and its alloys and −11 to +27% (6 values) in ZrO2 and its alloys."], "members": [{"member": "Hf0.5Zr0.5O2", "r²SCAN+rVV10": 25.2, "r²SCAN": 26.1, "PBEsol": 26.1, "LDA": 24.4}, {"member": "HfO2", "r²SCAN+rVV10": 22.3, "r²SCAN": 23.3, "PBEsol": 23.4, "LDA": 21.8}, {"member": "ZrO2", "r²SCAN+rVV10": 28.1, "r²SCAN": 29.1, "PBEsol": 28.9, "LDA": 26.9}], "agreement": {"margin": 0.3, "all methods": {"on_each_member's_sign": {"agree": 3, "disagree": 0}, "on_each_pair's_order": {"agree": 3, "disagree": 0}}, "r²SCAN against r²SCAN+rVV10": {"on_each_member's_sign": {"agree": 3, "disagree": 0}, "on_each_pair's_order": {"agree": 3, "disagree": 0}, "mean_difference": 0.967, "mean_absolute_difference_as_percent_of_the_mean_size": 3.8, "mean_absolute_difference_in_changes_between_members_as_percent_of_their_mean_size": 1.7}, "PBEsol against r²SCAN+rVV10": {"on_each_member's_sign": {"agree": 3, "disagree": 0}, "on_each_pair's_order": {"agree": 3, "disagree": 0}, "mean_difference": 0.933, "mean_absolute_difference_as_percent_of_the_mean_size": 3.7, "mean_absolute_difference_in_changes_between_members_as_percent_of_their_mean_size": 5.2}, "LDA against r²SCAN+rVV10": {"on_each_member's_sign": {"agree": 3, "disagree": 0}, "on_each_pair's_order": {"agree": 3, "disagree": 0}, "mean_difference": -0.833, "mean_absolute_difference_as_percent_of_the_mean_size": 3.3, "mean_absolute_difference_in_changes_between_members_as_percent_of_their_mean_size": 12.1}}}, {"quantity": "the polar phase's e33, in C/m²", "methods_and_checks": ["DFT, for one domain at 0 K, from structures that the learned potential PET-MAD proposed. Each functional has its own relaxations. Signs are for an axis along the polarisation, as counted from the fluorite structure. This quantity wasn't checked against measurements in HfO2 or ZrO2."], "members": [{"member": "Hf0.5Zr0.5O2", "r²SCAN+rVV10": -1.66, "r²SCAN": -1.56, "PBEsol": -1.59, "LDA": -1.73}, {"member": "HfO2", "r²SCAN+rVV10": -1.56, "r²SCAN": -1.51, "PBEsol": -1.52, "LDA": -1.61}, {"member": "ZrO2", "r²SCAN+rVV10": -1.8, "r²SCAN": -1.65, "PBEsol": -1.71, "LDA": -1.9}], "agreement": {"margin": 0.015, "all methods": {"on_each_member's_sign": {"agree": 3, "disagree": 0}, "on_each_pair's_order": {"agree": 3, "disagree": 0}}, "r²SCAN against r²SCAN+rVV10": {"on_each_member's_sign": {"agree": 3, "disagree": 0}, "on_each_pair's_order": {"agree": 3, "disagree": 0}, "mean_difference": 0.1, "mean_absolute_difference_as_percent_of_the_mean_size": 6.0, "mean_absolute_difference_in_changes_between_members_as_percent_of_their_mean_size": 41.7}, "PBEsol against r²SCAN+rVV10": {"on_each_member's_sign": {"agree": 3, "disagree": 0}, "on_each_pair's_order": {"agree": 3, "disagree": 0}, "mean_difference": 0.0667, "mean_absolute_difference_as_percent_of_the_mean_size": 4.0, "mean_absolute_difference_in_changes_between_members_as_percent_of_their_mean_size": 20.8}, "LDA against r²SCAN+rVV10": {"on_each_member's_sign": {"agree": 3, "disagree": 0}, "on_each_pair's_order": {"agree": 3, "disagree": 0}, "mean_difference": -0.0733, "mean_absolute_difference_as_percent_of_the_mean_size": 4.4, "mean_absolute_difference_in_changes_between_members_as_percent_of_their_mean_size": 20.8}}}, {"quantity": "the polar phase's d33 with its plane clamped, in pm/V", "methods_and_checks": ["DFT, for one domain at 0 K, from structures that the learned potential PET-MAD proposed. Each functional has its own relaxations. Signs are for an axis along the polarisation, as counted from the fluorite structure. This quantity wasn't checked against measurements in HfO2 or ZrO2."], "members": [{"member": "Hf0.5Zr0.5O2", "r²SCAN+rVV10": -4.47, "r²SCAN": -4.2, "PBEsol": -4.47, "LDA": -4.71}, {"member": "HfO2", "r²SCAN+rVV10": -4.08, "r²SCAN": -3.97, "PBEsol": -4.15, "LDA": -4.23}, {"member": "ZrO2", "r²SCAN+rVV10": -5.05, "r²SCAN": -4.61, "PBEsol": -4.97, "LDA": -5.36}], "agreement": {"margin": 0.05, "all methods": {"on_each_member's_sign": {"agree": 3, "disagree": 0}, "on_each_pair's_order": {"agree": 3, "disagree": 0}}, "r²SCAN against r²SCAN+rVV10": {"on_each_member's_sign": {"agree": 3, "disagree": 0}, "on_each_pair's_order": {"agree": 3, "disagree": 0}, "mean_difference": 0.273, "mean_absolute_difference_as_percent_of_the_mean_size": 6.0, "mean_absolute_difference_in_changes_between_members_as_percent_of_their_mean_size": 34.0}, "PBEsol against r²SCAN+rVV10": {"on_each_member's_sign": {"agree": 3, "disagree": 0}, "on_each_pair's_order": {"agree": 3, "disagree": 0}, "mean_difference": 0.00333, "mean_absolute_difference_as_percent_of_the_mean_size": 1.1, "mean_absolute_difference_in_changes_between_members_as_percent_of_their_mean_size": 15.5}, "LDA against r²SCAN+rVV10": {"on_each_member's_sign": {"agree": 3, "disagree": 0}, "on_each_pair's_order": {"agree": 3, "disagree": 0}, "mean_difference": -0.233, "mean_absolute_difference_as_percent_of_the_mean_size": 5.1, "mean_absolute_difference_in_changes_between_members_as_percent_of_their_mean_size": 16.5}}}, {"quantity": "the tetragonal phase's static permittivity normal to the film, with its fourfold axis in the film's plane", "methods_and_checks": ["DFT, for one domain at 0 K, from structures that the learned potential PET-MAD proposed. Each functional has its own relaxations. Against measurements, the static permittivity of stress-free cells in r²SCAN+rVV10 had errors of −31 to +145% (8 values) in HfO2 and its alloys and −11 to +27% (6 values) in ZrO2 and its alloys."], "members": [{"member": "Hf0.5Zr0.5O2", "note": "In every method the tetragonal cell has distorted with the cell's own period, and only 48 to 55% of the Hf and Zr that could have eight bonds keep them. That can halve its permittivity.", "r²SCAN+rVV10": 52.1, "r²SCAN": 51.7, "PBEsol": 51.6, "LDA": 47.7}, {"member": "HfO2", "note": "In every method the tetragonal cell has distorted with the cell's own period, and only 15 to 22% of the Hf and Zr that could have eight bonds keep them. That can halve its permittivity.", "r²SCAN+rVV10": 30.8, "r²SCAN": 32.5, "PBEsol": 32.1, "LDA": 30.3}], "agreement": {"margin": 0.5, "all methods": {"on_each_member's_sign": {"agree": 2, "disagree": 0}, "on_each_pair's_order": {"agree": 1, "disagree": 0}}, "r²SCAN against r²SCAN+rVV10": {"on_each_member's_sign": {"agree": 2, "disagree": 0}, "on_each_pair's_order": {"agree": 1, "disagree": 0}, "mean_difference": 0.65, "mean_absolute_difference_as_percent_of_the_mean_size": 2.5, "mean_absolute_difference_in_changes_between_members_as_percent_of_their_mean_size": 9.9}, "PBEsol against r²SCAN+rVV10": {"on_each_member's_sign": {"agree": 2, "disagree": 0}, "on_each_pair's_order": {"agree": 1, "disagree": 0}, "mean_difference": 0.4, "mean_absolute_difference_as_percent_of_the_mean_size": 2.2, "mean_absolute_difference_in_changes_between_members_as_percent_of_their_mean_size": 8.5}, "LDA against r²SCAN+rVV10": {"on_each_member's_sign": {"agree": 2, "disagree": 0}, "on_each_pair's_order": {"agree": 1, "disagree": 0}, "mean_difference": -2.45, "mean_absolute_difference_as_percent_of_the_mean_size": 5.9, "mean_absolute_difference_in_changes_between_members_as_percent_of_their_mean_size": 18.3}}}, {"quantity": "the monoclinic phase's static permittivity normal to the film, with its long axis (when stress-free) along the film's normal and its twofold axis in the film's plane", "methods_and_checks": ["DFT, for one domain at 0 K, from structures that the learned potential PET-MAD proposed. Each functional has its own relaxations. Against measurements, the static permittivity of stress-free cells in r²SCAN+rVV10 had errors of −31 to +145% (8 values) in HfO2 and its alloys and −11 to +27% (6 values) in ZrO2 and its alloys."], "members": [{"member": "Hf0.5Zr0.5O2", "r²SCAN+rVV10": 15.7, "r²SCAN": 16.3, "PBEsol": 16.5, "LDA": 15.5}, {"member": "HfO2", "r²SCAN+rVV10": 14.8, "r²SCAN": 15.3, "PBEsol": 15.5, "LDA": 14.7}, {"member": "ZrO2", "r²SCAN+rVV10": 16.6, "r²SCAN": 17.1, "PBEsol": 17.3, "LDA": 16.2}], "agreement": {"margin": 0.2, "all methods": {"on_each_member's_sign": {"agree": 3, "disagree": 0}, "on_each_pair's_order": {"agree": 3, "disagree": 0}}, "r²SCAN against r²SCAN+rVV10": {"on_each_member's_sign": {"agree": 3, "disagree": 0}, "on_each_pair's_order": {"agree": 3, "disagree": 0}, "mean_difference": 0.533, "mean_absolute_difference_as_percent_of_the_mean_size": 3.4, "mean_absolute_difference_in_changes_between_members_as_percent_of_their_mean_size": 5.6}, "PBEsol against r²SCAN+rVV10": {"on_each_member's_sign": {"agree": 3, "disagree": 0}, "on_each_pair's_order": {"agree": 3, "disagree": 0}, "mean_difference": 0.733, "mean_absolute_difference_as_percent_of_the_mean_size": 4.7, "mean_absolute_difference_in_changes_between_members_as_percent_of_their_mean_size": 5.6}, "LDA against r²SCAN+rVV10": {"on_each_member's_sign": {"agree": 3, "disagree": 0}, "on_each_pair's_order": {"agree": 3, "disagree": 0}, "mean_difference": -0.233, "mean_absolute_difference_as_percent_of_the_mean_size": 1.5, "mean_absolute_difference_in_changes_between_members_as_percent_of_their_mean_size": 16.7}}}]}